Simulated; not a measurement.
{"formula": "Tl2O3", "space_group": "Ia-3", "property": "relaxed structure and ground state", "method": {"name": "LDA", "program": "dft", "in_general": "The crystal is relaxed with density functional theory in a plane-wave PAW code, using LDA, the local density approximation, with spin. DFT starts from a learned potential's guess (PET-MAD or PET-OMat) where that lies near the starting structure, and from the starting structure too where the guess goes far. A few collinear magnetic orders are tried wherever a moment survives, and the relaxation keeps the starting symmetry unless such an order lowers it. All this is at 0 K, for perfectly ordered crystals, without zero-point energy, spin–orbit coupling, a Hubbard U or long-range dispersion forces.", "caveats": ["Its PAW files were made for PBE, and in tests two programs' LDA formation energies typically differed by 0.01 eV per atom, and by 0.02 in oxides."]}, "structure": {"cell": {"a": 10.489}, "sites": [["Tl", "8a", 0, 0, 0], ["Tl", "24d", 0.2827, 0, 0.25], ["O", "48e", 0.0963, 0.1389, 0.6324]], "relaxed_in": "LDA", "starting_structure": "a measured one from the Crystallography Open Database", "before_relaxation": {"space_group": "Ia-3", "cell": {"a": 10.536}, "sites": [["Tl", "8a", 0, 0, 0], ["Tl", "24d", 0.2843, 0, 0.25], ["O", "48e", 0.1069, 0.1482, 0.6397]]}}, "values": {"volume_Å3_per_atom": 14.42, "density_g_per_cm3": 10.52, "formation_energy_eV_per_atom": -0.944, "band_gap_eV": 0.0, "magnetic_order": "none"}, "measured": ["Measured at an unlisted temperature: a = 10.536 Å (Berastegui et al., Solid State Sciences 6, 433, 2004; COD 1535188). The relaxed volume is 1.3% smaller. In the measured cell, the relaxed fractional coordinates put every atom within 0.17 Å of its measured place. One Tl atom's 6 nearest O in the measured crystal lie at a mean of 2.42 Å, and in the relaxed one the same atoms lie at a mean of 2.25 Å. Either the calculation or the measurement may be at fault, since published coordinates are often much less sure than the cell."], "notes_on_the_results": {"notes": ["Relaxed Tl₂O₃: space group Ia-3, 40 atoms in the primitive cell, 14.42 Å³ per atom, 10.52 g/cm³", "Neighbours: Tl1 has 6 O at 2.25 Å [TlO₆ octahedron, angles 80 to 100°]. Tl2 has 6 O (2 at 2.21, 2 at 2.28 and 2 at 2.29 Å). O has 4 Tl at 2.21 to 2.29 Å. The shortest Tl–Tl distance is 3.47 Å.", "DFT ends in this structure both from the starting structure and from a learned potential's guess.", "Formation energy: −0.944 eV per atom, from hcp Tl (space group P6_3/mmc) and O₂ molecules.", "Magnetism: no moments survive from a start with parallel spins.", "Band gap (LDA): none, or under 0.05 eV, as the valence and conduction bands touch or nearly do. The density of states at the Fermi level, averaged over about 0.1 eV, is 0.08 per eV per atom."]}, "run_times": {"this_calculation": ["The learned potential PET-MAD, first guess at the structure, which DFT may not use (40 atoms): 13 s on 4 vCPUs (Intel Xeon).", "LDA single point, 4 runs (40 atoms): from 9 s (32 k-points, light settings) to 16 s (32 k-points, spin-polarised, light settings) on 4 vCPUs (AMD EPYC), summing to 53 s.", "LDA single point (40 atoms, 6×6×6 k-mesh): 10 s on 16 vCPUs (AMD EPYC).", "LDA relaxation, 2 runs (40 atoms, 5 steps): 11 s (4×4×4 k-mesh) and 11 s (3×3×3 k-mesh) on 16 vCPUs (AMD EPYC).", "LDA single point with band energies, 4 runs (40 atoms, 5×5×5 k-mesh): from 8 s (bands at 17 k-points) to 29 s (bands at 90 k-points) on 16 vCPUs, summing to 69 s.", "Together these used 31 vCPU-minutes."]}}